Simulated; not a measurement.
{"formula": "TlGaTeO6", "space_group": "P-31c", "property": "orbital make-up of the electronic states", "method": {"name": "r²SCAN, with Löwdin's projections of the states", "program": "our DFT code", "known_error": "In our tests on 61 crystals, our DFT code and VASP agreed within 0.05 eV on a centre and 1 point on a share nine times in ten, but another choice of orbitals often changes a share by 10 to 60% of itself, and typically moves a centre by 0.1 eV, or by 0.3 for an early metal's d and 0.7 for a metal's p."}, "notes": ["Our DFT code projects the states on free atoms' orbitals, made orthogonal by Löwdin's method, and our own script averages over energy, so counts and shares are approximate.", "A shell's centre is the mean energy of the middle 80% of its filled states, over all its element's atoms, and its marks are the means around their 10% and 90% points. Its count includes its share of the bonds, so a formally empty shell has one too.", "What a shell has below the lowest energy that is counted, as in the 2s bands of N, O and F, is left out, so its count can be short.", "Energies are from the valence-band top, and states are counted down to −12 eV, or −17 for Tl 6s, Ga 4s and Te 5s. A shell may have gaps between its marks, so its centre is a mean and needn't be a level. Weight in a distant band can pull a mark far out, and the centre too.", "The shares of the highest filled and the lowest empty state are means over any states that are degenerate with them. Those within 0.3 eV can differ, since a flatter band nearby can outweigh that state.", "The rest of the states lies in shells that aren't named, such as most elements' outer s, or in no orbital, as between the atoms.", "These states are calculated without spin–orbit coupling, which would split Te 5p and Tl 6p."], "values": {"filled_shells": {"Tl 6s": {"electrons_per_atom": 0.8, "centre_eV": -5.25, "lower_mark_eV": -7.0, "upper_mark_eV": -2.7}, "Tl 6p": {"electrons_per_atom": 0.7, "centre_eV": -3.16, "lower_mark_eV": -5.8, "upper_mark_eV": -1.4}, "Ga 4s": {"electrons_per_atom": 0.5, "centre_eV": -5.53, "lower_mark_eV": -8.0, "upper_mark_eV": -4.3}, "Ga 4p": {"electrons_per_atom": 0.7, "centre_eV": -3.45, "lower_mark_eV": -5.6, "upper_mark_eV": -1.7}, "Te 5s": {"electrons_per_atom": 0.7, "centre_eV": -9.13, "lower_mark_eV": -10.3, "upper_mark_eV": -7.6}, "Te 5p": {"electrons_per_atom": 1.3, "centre_eV": -4.85, "lower_mark_eV": -6.2, "upper_mark_eV": -3.1}, "O 2p": {"electrons_per_atom": 4.9, "centre_eV": -2.2, "lower_mark_eV": -5.8, "upper_mark_eV": -0.3}}, "shares_within_0.3_eV_of_the_valence_band_top_percent": {"O 2p": 97, "the rest": 3}, "shares_within_0.3_eV_of_the_conduction_band_bottom_percent": {"Tl 6s": 39, "O 2p": 19, "Te 5s": 11, "Ga 4s": 8, "Tl 6p": 1, "the rest": 22}, "shares_of_the_highest_filled_state_percent": {"O 2p": 97, "the rest": 2}, "shares_of_the_lowest_empty_state_percent": {"Tl 6s": 42, "O 2p": 13, "Te 5s": 12, "Ga 4s": 10, "the rest": 23}}, "structure": {"cell": {"a": 5.138, "c": 9.457}, "sites": [["Tl", "2b", 0, 0, 0], ["Ga", "2c", "1/3", "2/3", 0.25], ["Te", "2d", "2/3", "1/3", 0.25], ["O", "12i", 0.0068, 0.3683, 0.6379]], "relaxed_in": "r²SCAN", "starting_structure": "a calculated one from the Alexandria database"}, "ground_state": {"method": "r²SCAN", "program": "our DFT code", "energy_above_hull_meV_per_atom": 3, "magnetic_order": "none"}, "notes_on_the_results": {"notes": ["The remaining notes are on the crystal's structure and ground state.", "At its size, the gap in r²SCAN is typically 20 to 40% too narrow, by our tests, and can be under half the real one."]}, "run_times": {"this_property": ["Our DFT code, r²SCAN single point with density of states (18 atoms, 108 k-points, 1,014-point k-mesh for the density of states): 26 s on 16 vCPUs (Intel Xeon)."]}}